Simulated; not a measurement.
{"formula": "SrInAlF6", "space_group": "P312", "property": "second-order optical susceptibility", "method": {"name": "r²SCAN perturbation theory to third order, for the electrons at low frequency with the ions held", "program": "The DFT code, with our own scripts for the figures over directions", "known_error": "In our tests on 17 crystals with gaps over 1.5 eV in r²SCAN, a main entry was typically 15% from the one measured with infrared light and at worst 3 times it, in NaNO₂, and small entries were far rougher."}, "notes": ["The response has local fields but no excitons, and keeps r²SCAN's own gap, which is about 4.6 eV on its k-mesh, though a mesh can miss the band edges.", "d is half of χ⁽²⁾, in Voigt's notation with x along a and z along c. Symmetry, and Kleinman's at low frequency, gives the entries that aren't listed, and all change sign in the inverted crystal.", "A powder's d is Kurtz and Perry's root mean square over orientations, which ignores phase matching. The largest d is a size, without its sign.", "Miller's ratio is the powder's d over the cube of the mean linear susceptibility.", "A direction in square brackets is a lattice vector's.", "The remaining notes are on the crystal's structure and ground state.", "The gap of a halide in r²SCAN is typically 25 to 35% too narrow, by our tests."], "caution": "Some of these results are doubtful; see the notes after them.", "values": {"powder_d_pm_per_V": 0.87, "largest_d_with_pump_and_harmonic_polarised_alike_pm_per_V": 1.26, "light_polarised_for_that_d": "along [1 −1 0]", "d_pm_per_V": {"d22": 1.26}, "refractive_indices_for_light_polarised": {"across c": 1.529, "along c": 1.511}, "miller_ratio_pm_per_V": 0.377}, "structure": {"cell": {"a": 5.836, "c": 5.395}, "sites": [["Sr", "1a", 0, 0, 0], ["In", "1d", "1/3", "2/3", 0.5], ["Al", "1e", "2/3", "1/3", 0], ["F", "6l", 0.4063, 0.0798, 0.8085]], "relaxed_in": "r²SCAN", "starting_structure": "a calculated one from the Alexandria database"}, "ground_state": {"method": "r²SCAN", "program": "dft", "energy_above_hull_meV_per_atom": 128, "magnetic_order": "none"}, "notes_on_the_results": {"notes": ["A vibration at Γ is imaginary, at 44i cm⁻¹, so in r²SCAN the crystal would distort, unless zero-point motion or heat holds it. The values are for the structure as it stands."]}, "run_times": {"this_property": ["r²SCAN DFPT Raman tensors and χ⁽²⁾ with their ground state (9 atoms, 3×3×3 k-mesh, 4×4×4 k-mesh for the density and further k-points of its own for the field's response): 38 s on 16 vCPUs (Intel Xeon)."]}}